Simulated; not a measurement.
{"formula": "Sm3Ti3O8Se2", "space_group": "P2_1/m", "property": "refractive index and optical absorption", "method": {"name": "r²SCAN+U by independent particles, moved to HSE06's gap, without excitons, local fields, phonons or spin–orbit coupling", "program": "our DFT code", "known_error": "We have no test on magnets or with 4f electrons held in the core, and in our tests on 54 other crystals with direct gaps over 1.2 eV, it missed the refractive index measured below the gap by 3% on average."}, "notes": ["In a magnet one shift for all transitions is crude, and those within an ion's own shell, which colour many such crystals, are missing. The 4f electrons of Sm are held in the core, so every transition from or to them is missing, and the real crystal can absorb light below these onsets.", "HSE06 can hold up moments and open a false gap in a compound that is really a metal, as many with one d electron or a mixed valence are.", "The onsets share the error of HSE06's gap. In our tests on seven magnetic oxides of Ti or V, HSE06's gap was 0.9 to 2.2 eV wider than the measured one.", "The remaining notes are on the crystal's structure and ground state.", "Sm is calculated as trivalent, with its 4f electrons held in the core, so their moment and levels are left out. Its PAW file is pslibrary's, regenerated with an added f projector that was set by agreement with VASP.", "Sm's empty 4f level may really lie below the conduction band, and narrow the gap.", "r²SCAN+U can choose the wrong magnetic order, or give one to a crystal that really has none.", "A U can give moments to a compound with one d electron that really has none, as it does the metal SrVO₃, and VO₂, whose ions really pair."], "caution": "Some of these results are doubtful; see the notes after them.", "structure": {"cell": {"a": 9.874, "b": 3.857, "c": 13.457, "beta": 111.08}, "sites": [["Sm", "2e", 0.0502, 0.25, 0.1624], ["Sm", "2e", 0.4113, 0.25, 0.5919], ["Sm", "2e", 0.5865, 0.25, 0.9165], ["Ti", "2e", 0.6831, 0.25, 0.2288], ["Ti", "2e", 0.8074, 0.25, 0.5977], ["Ti", "2e", 0.9465, 0.25, 0.4028], ["O", "2e", 0.0017, 0.25, 0.5718], ["O", "2e", 0.1771, 0.25, 0.4284], ["O", "2e", 0.3617, 0.25, 0.7644], ["O", "2e", 0.5559, 0.25, 0.0831], ["O", "2e", 0.6106, 0.25, 0.5306], ["O", "2e", 0.7381, 0.25, 0.3874], ["O", "2e", 0.8729, 0.25, 0.2432], ["O", "2e", 0.8803, 0.25, 0.74], ["Se", "2e", 0.1613, 0.25, 0.9825], ["Se", "2e", 0.3859, 0.25, 0.2524]], "relaxed_in": "r²SCAN+U (U = 1.4 eV on Ti)", "starting_structure": "a calculated one from the Materials Project"}, "values": {"refractive_index_at_long_wavelengths": 2.34, "electronic_permittivity": 5.47, "refractive_index_at_589_nm": 2.5, "refractive_index_at_589_nm_by_polarisation": {"at 24° from c": 2.36, "along b": 2.45, "at 46° from a": 2.68}, "birefringence_at_long_wavelengths": 0.219, "birefringence_at_589_nm": 0.32, "abbe_number": null, "onset_of_direct_absorption_at_1_per_μm_eV": 2.19, "onset_above_band_gap_eV": 0.55, "onset_of_direct_absorption_at_10_per_μm_eV": 3.87, "direct_absorption_at_589_nm_per_μm": 0.14, "efficiency_of_an_ideal_solar_cell_0.5_μm_thick_by_direct_absorption_percent": 14.7}, "ground_state": {"method": "r²SCAN+U", "program": "our DFT code", "energy_above_hull_meV_per_atom": 0, "magnetic_order_without_4f_moments": "antiferromagnetic"}, "notes_on_the_results": {"notes": ["Every transition is moved up by 0.74 eV, which makes the least direct gap 1.65 eV, as in HSE06. That is also its band gap, to within 0.02 eV.", "The transition across r²SCAN+U's least direct gap, at Γ, is weak: its Kane energy 2|p|²/m is 0.01 eV, as a mean over polarisations. The first transition at that point whose mean Kane energy is 1 eV or more lies 2.37 eV higher.", "Direct absorption that is under 1 per μm, but can still matter in a thick piece, begins at the least direct gap of 1.65 eV.", "Some polarisation reaches 1 per μm at 1.75 eV, but from 1.81 to 2.16 eV none does, and only at 2.46 eV do they all. The first polarisation lies along b and the last along b, 0° apart. In between, the strongest absorption falls back to 0.23 per μm, at 2.02 eV.", "Up to 9 eV, the mean ε₂, smoothed by 0.1 eV, has peaks of 1.1 at 2.7 eV and 7.6 at 6.8 eV.", "Light of 589 nm lies above the direct gap, so the index there is the real part of a complex one, which we haven't tested and which can change fast with the wavelength. The mean index rises by 0.1253 from 656 to 486 nm, for an Abbe number of 12.0, which doesn't count, since the crystal absorbs at or near those wavelengths.", "Sunlight (AM1.5G) offers 24.5 mA/cm² above the band gap of 1.64 eV, of which a film 500 nm thick on a mirror, with no reflection at its front, absorbs 12.1. With only the radiative loss of a perfect absorber with that gap, a film's efficiency would be 14.7%.", "A weaker band lies below the main absorption, and the onset at 1 per μm may be either's."]}, "run_times": {"this_property": ["Our DFT code, HSE06 single point with band energies (32 atoms, 18 k-points, bands at 8 k-points, spin-polarised): 35 min on 16 vCPUs (AMD EPYC).", "Our DFT code, r²SCAN+U single point with independent-particle optics (32 atoms, 80 k-points, 40-point k-mesh for the optics, 309 bands, k·p interpolation between the k-points, spin-polarised): 11 min on 16 vCPUs (Intel Xeon).", "Our DFT code, r²SCAN+U single point with independent-particle optics (32 atoms, 80 k-points, 1 k-point for the optics, 102 empty bands, spin-polarised): 3.7 min on 16 vCPUs (AMD EPYC).", "Together these used 13 vCPU-hours."]}}